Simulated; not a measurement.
{"formula": "LaFe5Al7", "space_group": "Imm2", "property": "orbital make-up of the electronic states", "method": {"name": "r²SCAN, with Löwdin's projections of the states", "program": "our DFT code", "known_error": "In our tests on 61 crystals, our DFT code and VASP agreed within 0.05 eV on a centre and 1 point on a share nine times in ten, but another choice of orbitals often changes a share by 10 to 60% of itself, and typically moves a centre by 0.1 eV, or by 0.3 for an early metal's d and 0.7 for a metal's p."}, "notes": ["Our DFT code projects the states on free atoms' orbitals, made orthogonal by Löwdin's method, and our own script averages over energy, so counts and shares are approximate.", "A shell's centre is the mean energy of the middle 80% of its filled states, over all its element's atoms, and its marks are the means around their 10% and 90% points. Its count includes its share of the bonds, so a formally empty shell has one too.", "Energies are from the Fermi level, and states are counted down to −12 eV, or −17 for La 5d and Al 3p. A shell may have gaps between its marks, so its centre is a mean and needn't be a level. Weight in a distant band can pull a mark far out, and the centre too.", "Densities of states are of both spins, and are converged to about 5%, except beside narrow peaks and in dips. Those at the Fermi level are averaged over about 0.1 eV, so beside a steep edge they take in its tail.", "The rest of the states lies in shells that aren't named, such as most elements' outer s, or in no orbital, as between the atoms. Most metals' empty p shells aren't projected on, so their neighbours' counts and shares take in part of that weight.", "The d shell of La is wide enough to take in part of the neighbours' states, so its weight in the filled states and at the Fermi level can be too high.", "The f shell of La is empty in the free atom, so its count is mixed in from other states, and its weight in the filled states and at the Fermi level depends much on the projection.", "The remaining notes are on the crystal's structure and ground state.", "r²SCAN puts the magnetic metals Cr, Fe and Co too low in energy beside many of their compounds, so one that has been made can seem unstable, most of all where that element is among its competing phases.", "r²SCAN can give a metal moments that are too large, or that the real one lacks, and can choose the wrong order."], "structure": {"cell": {"a": 5.012, "b": 8.86, "c": 8.878}, "sites": [["La", "2a", 0, 0, 0], ["Fe", "2b", 0, 0.5, 0.2647], ["Fe", "8e", 0.2485, 0.2511, 0.2555], ["Al", "2a", 0, 0, 0.3482], ["Al", "2a", 0, 0, 0.6602], ["Al", "2b", 0, 0.5, 0.7352], ["Al", "4d", 0, 0.281, 0.5014], ["Al", "4d", 0, 0.348, 0.011]], "relaxed_in": "r²SCAN", "starting_structure": "a guess, made by putting other elements into another crystal's structure, and relaxing or resizing it with learned potentials"}, "values": {"filled_shells": {"La 5d": {"electrons_per_atom": 2.7, "centre_eV": -2.51, "lower_mark_eV": -6.0, "upper_mark_eV": -0.5}, "La 4f": {"electrons_per_atom": 0.2, "centre_eV": -1.75, "lower_mark_eV": -4.2, "upper_mark_eV": -0.3}, "Fe 3d": {"electrons_per_atom": 6.8, "centre_eV": -2.48, "lower_mark_eV": -4.3, "upper_mark_eV": -0.8}, "Al 3p": {"electrons_per_atom": 2.3, "centre_eV": -3.6, "lower_mark_eV": -7.9, "upper_mark_eV": -0.9}}, "states_at_the_fermi_level_per_eV_per_atom": 0.51, "mean_states_per_eV_per_atom_in_ranges_from_the_fermi_level": {"−1.5 to 0 eV": 0.73, "−0.3 to 0 eV": 0.45, "0 to 0.3 eV": 0.48, "0 to 1.5 eV": 0.5}, "shares_at_the_fermi_level_percent": {"Fe 3d": 59, "Al 3p": 22, "La 5d": 8, "La 4f": 1, "the rest": 10}, "states_at_the_fermi_level_per_eV_per_atom_of_its_element": {"La 5d": 0.54, "La 4f": 0.067, "Fe 3d": 0.78, "Al 3p": 0.21}}, "ground_state": {"method": "r²SCAN", "program": "our DFT code", "energy_above_hull_meV_per_atom": 19, "magnetic_order": "ferromagnetic"}, "notes_on_the_results": {"notes": ["Within 1.5 eV of the Fermi level the density of states, per eV and atom and averaged over about 0.1 eV, is highest (0.99) at −1.40 eV. Within 1.5 eV of the Fermi level it is lowest (0.37) at −0.30 eV."]}, "run_times": {"this_property": ["Our DFT code, r²SCAN single point with density of states (13 atoms, 8×8×8 k-mesh, 15×15×15 k-mesh for the density of states, spin-polarised): 2.9 min on 16 vCPUs (AMD EPYC)."]}}